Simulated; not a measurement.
{"material": "amorphous Ta₀.₈Nd₀.₂O₂.₃ on 4H-SiC", "family": "amorphous insulators on GaN and silicon carbide", "design": {"channel": "4H-SiC", "host": "Ta", "guest": "Nd", "share": 0.2, "nitrogen": 0}, "what": "one periodic stack of amorphous Ta₀.₈Nd₀.₂O₂.₃ and 4H-SiC(0001), with two interfaces", "formula": "Nd6Ta24C120H24O81Si120", "method": "Quenched from the melt with the learned potential PET-MAD, and partly relaxed in r²SCAN (our DFT code) with the channel's inner planes held. The barriers use this stack's line-up, HSE06 edges for the channel, and dielectric-dependent PBE0 edges for the vibrating glass. The channel is two mirrored halves, whose backs are capped with hydrogen and face each other across a gap.", "check_against_measurements": {"summary": "Barriers for holes were compared with 18 photoemission values from three groups, mostly of simple oxides on GaN. A change of insulator within one group's values was 0.63 eV off, against 1.03 eV for predicting no change, but among the metal oxides alone it was hardly better than predicting no change. Barriers for electrons failed the same check (1.6 eV off, no better than no change), and oxynitrides, the interface's own dipole and the other properties are unchecked.", "properties": {"barrier for holes": {"bar": "missed, with an error in a change of 0.63 eV, where 0.5 was allowed and predicting no change gives 1.03", "least_change_taken_as_resolved": "0.65 eV"}}, "failed": {"barrier for electrons": "an error in a change of 1.63 eV, against a bar of 0.50 and 1.60 for predicting no change"}}, "known_limit": "Against 12 measured cases on GaN and SiC, ten of this method's conduction edges were within about 0.8 eV, as often high as low. MgO's was about 3 eV too low, and that of an oxide of Al and Ti 1.5 eV too high. So a change in the barrier for electrons between insulators was no better than predicting none. Where our DFT code holds a lanthanide's 4f shell in the core, it uses pslibrary's PAW files with an added f projector. That projector was set by agreement with VASP, so a repeat in VASP isn't wholly independent.", "caveats": ["The learned potential treated Nd as La. DFT has Nd with its 4f shell in the core, so the edges leave out any 4f levels.", "By our own rule, a cell is partly crystallised if its cations' strongest Bragg peak is over half a perfect crystal's. Glassy ones have 0.15 to 0.4 of it, and some lie between.", "The hybrid's gaps of these glasses can miss those of real films by about 2 eV either way. Silica's is 9.9 eV against a measured 8.9 (Afanas'ev and Stesmans, 2000), and MgO's barriers on GaN are 2.3 eV for holes and 0.1 for electrons, against a measured 1.2 and 2.8 (Supardan and colleagues, 2019)."], "quench_ps": 13.8, "partly_crystallised": false, "strongest_bragg_peak_of_the_cations": 0.327, "barriers_ev": {"electrons": 0.199, "holes": 2.298}, "r2scan_gap_at_one_k_point_ev": 2.231, "largest_force_left_ev_angstrom": 0.13, "structure_from_learned_potential": {"lattice_angstrom": [[9.228, 5.328, 0.0], [-9.228, 5.328, 0.0], [0.0, 0.0, 45.872]], "sites_fractional": [["Si", 0.001, 0.4991, 0.5974], ["Si", 0.166, 0.8304, 0.5968], ["Si", 0.9978, 0.998, 0.599], ["Si", 0.1655, 0.3262, 0.6011], ["Si", 0.3323, 0.6658, 0.5965], ["Si", 0.3316, 0.1627, 0.5969], ["Si", 0.4991, 0.4983, 0.5974], ["Si", 0.6657, 0.8302, 0.5959], ["Si", 0.5011, 0.9985, 0.596], ["Si", 0.6629, 0.3295, 0.5974], ["Si", 0.8298, 0.6634, 0.5981], ["Si", 0.8292, 0.1671, 0.5984], ["C", 0.1658, 0.6641, 0.5829], ["C", 0.3332, 0.9968, 0.5835], ["C", 0.1645, 0.1635, 0.5842], ["C", 0.3304, 0.4963, 0.5853], ["C", 0.4991, 0.8308, 0.583], ["C", 0.4991, 0.3325, 0.5836], ["C", 0.6655, 0.6641, 0.5832], ["C", 0.8315, 0.0002, 0.5844], ["C", 0.6655, 0.1663, 0.583], ["C", 0.8322, 0.4973, 0.5848], ["C", 0.9977, 0.8307, 0.5847], ["C", 0.0002, 0.331, 0.5854], ["Si", 0.1665, 0.666, 0.5422], ["Si", 0.3331, 0.9994, 0.5424], ["Si", 0.1659, 0.1663, 0.5431], ["Si", 0.3322, 0.4986, 0.5432], ["Si", 0.4997, 0.8328, 0.5421], ["Si", 0.4999, 0.3334, 0.5426], ["Si", 0.6665, 0.6661, 0.5423], ["Si", 0.8333, 0.0006, 0.5429], ["Si", 0.6667, 0.1668, 0.5422], ["Si", 0.8331, 0.4995, 0.5429], ["Si", 0.9995, 0.8331, 0.5431], ["Si", 0.0004, 0.3327, 0.5434], ["C", 0.1667, 0.5, 0.5289], ["C", 0.3333, 0.8333, 0.5289], ["C", 0.1667, 1.0, 0.5289], ["C", 0.3333, 0.3333, 0.5289], ["C", 0.5, 0.6667, 0.5289], ["C", 0.5, 0.1667, 0.5289], ["C", 0.6667, 0.5, 0.5289], ["C", 0.8333, 0.8333, 0.5289], ["C", 0.6667, 1.0, 0.5289], ["C", 0.8333, 0.3333, 0.5289], ["C", 0.0, 0.6667, 0.5289], ["C", 0.0, 0.1667, 0.5289], ["Si", 0.1667, 0.5, 0.4876], ["Si", 0.3333, 0.8333, 0.4876], ["Si", 0.1667, 1.0, 0.4876], ["Si", 0.3333, 0.3333, 0.4876], ["Si", 0.5, 0.6667, 0.4876], ["Si", 0.5, 0.1667, 0.4876], ["Si", 0.6667, 0.5, 0.4876], ["Si", 0.8333, 0.8333, 0.4876], ["Si", 0.6667, 1.0, 0.4876], ["Si", 0.8333, 0.3333, 0.4876], ["Si", 0.0, 0.6667, 0.4876], ["Si", 0.0, 0.1667, 0.4876], ["C", 0.1667, 0.6667, 0.4739], ["C", 0.3333, 0.0, 0.4739], ["C", 0.1667, 0.1667, 0.4739], ["C", 0.3333, 0.5, 0.4739], ["C", 0.5, 0.8333, 0.4739], ["C", 0.5, 0.3333, 0.4739], ["C", 0.6667, 0.6667, 0.4739], ["C", 0.8333, 0.0, 0.4739], ["C", 0.6667, 0.1667, 0.4739], ["C", 0.8333, 0.5, 0.4739], ["C", 0.0, 0.8333, 0.4739], ["C", 0.0, 0.3333, 0.4739], ["Si", 0.1667, 0.6667, 0.4327], ["Si", 0.3333, 0.0, 0.4327], ["Si", 0.1667, 0.1667, 0.4327], ["Si", 0.3333, 0.5, 0.4327], ["Si", 0.5, 0.8333, 0.4327], ["Si", 0.5, 0.3333, 0.4327], ["Si", 0.6667, 0.6667, 0.4327], ["Si", 0.8333, 0.0, 0.4327], ["Si", 0.6667, 0.1667, 0.4327], ["Si", 0.8333, 0.5, 0.4327], ["Si", 0.0, 0.8333, 0.4327], ["Si", 0.0, 0.3333, 0.4327], ["C", 1.0, 0.5, 0.4191], ["C", 0.1667, 0.8333, 0.4191], ["C", 0.0, 0.0, 0.4191], ["C", 0.1667, 0.3333, 0.4191], ["C", 0.3333, 0.6667, 0.4191], ["C", 0.3333, 0.1667, 0.4191], ["C", 0.5, 0.5, 0.4191], ["C", 0.6667, 0.8333, 0.4191], ["C", 0.5, 1.0, 0.4191], ["C", 0.6667, 0.3333, 0.4191], ["C", 0.8333, 0.6667, 0.4191], ["C", 0.8333, 0.1667, 0.4191], ["Si", 1.0, 0.5, 0.3778], ["Si", 0.1667, 0.8333, 0.3778], ["Si", 0.0, 0.0, 0.3778], ["Si", 0.1667, 0.3333, 0.3778], ["Si", 0.3333, 0.6667, 0.3778], ["Si", 0.3333, 0.1667, 0.3778], ["Si", 0.5, 0.5, 0.3778], ["Si", 0.6667, 0.8333, 0.3778], ["Si", 0.5, 1.0, 0.3778], ["Si", 0.6667, 0.3333, 0.3778], ["Si", 0.8333, 0.6667, 0.3778], ["Si", 0.8333, 0.1667, 0.3778], ["C", 0.1667, 0.6667, 0.3641], ["C", 0.3333, 0.0, 0.3641], ["C", 0.1667, 0.1667, 0.3641], ["C", 0.3333, 0.5, 0.3641], ["C", 0.5, 0.8333, 0.3641], ["C", 0.5, 0.3333, 0.3641], ["C", 0.6667, 0.6667, 0.3641], ["C", 0.8333, 0.0, 0.3641], ["C", 0.6667, 0.1667, 0.3641], ["C", 0.8333, 0.5, 0.3641], ["C", 0.0, 0.8333, 0.3641], ["C", 0.0, 0.3333, 0.3641], ["H", 0.1667, 0.6667, 0.3408], ["H", 0.3333, 0.0, 0.3408], ["H", 0.1667, 0.1667, 0.3408], ["H", 0.3333, 0.5, 0.3408], ["H", 0.5, 0.8333, 0.3408], ["H", 0.5, 0.3333, 0.3408], ["H", 0.6667, 0.6667, 0.3408], ["H", 0.8333, 0.0, 0.3408], ["H", 0.6667, 0.1667, 0.3408], ["H", 0.8333, 0.5, 0.3408], ["H", 0.0, 0.8333, 0.3408], ["H", 0.0, 0.3333, 0.3408], ["Si", 0.0008, 0.5036, 0.0008], ["Si", 0.1632, 0.8344, 0.9994], ["Si", 0.002, 0.0082, 0.9999], ["Si", 0.1686, 0.3381, 0.0015], ["Si", 0.3303, 0.6675, 0.0004], ["Si", 0.3354, 0.1687, 0.0], ["Si", 0.502, 0.5047, 0.9995], ["Si", 0.6677, 0.8378, 0.0], ["Si", 0.4998, 0.0009, 0.0005], ["Si", 0.6624, 0.3333, 0.9983], ["Si", 0.8367, 0.6747, 0.9981], ["Si", 0.8332, 0.1686, 0.0007], ["C", 0.1658, 0.6701, 0.0145], ["C", 0.3326, 0.0002, 0.0132], ["C", 0.1697, 0.1709, 0.0138], ["C", 0.3345, 0.5033, 0.014], ["C", 0.4992, 0.8341, 0.0136], ["C", 0.5, 0.336, 0.0136], ["C", 0.6698, 0.6716, 0.0131], ["C", 0.8339, 0.0031, 0.0142], ["C", 0.6667, 0.1692, 0.0135], ["C", 0.8311, 0.5028, 0.0119], ["C", 0.0, 0.8391, 0.0133], ["C", 0.9993, 0.3351, 0.0142], ["Si", 0.1666, 0.6675, 0.0551], ["Si", 0.333, 0.9997, 0.0546], ["Si", 0.1675, 0.1673, 0.0549], ["Si", 0.3337, 0.5005, 0.055], ["Si", 0.4998, 0.8332, 0.0548], ["Si", 0.5001, 0.3339, 0.0546], ["Si", 0.6677, 0.6677, 0.0544], ["Si", 0.8334, 0.0002, 0.055], ["Si", 0.6667, 0.1674, 0.0547], ["Si", 0.8324, 0.5006, 0.054], ["Si", 0.9996, 0.8342, 0.0545], ["Si", 0.9997, 0.3335, 0.0551], ["C", 0.1667, 0.5, 0.0685], ["C", 0.3333, 0.8333, 0.0685], ["C", 0.1667, 1.0, 0.0685], ["C", 0.3333, 0.3333, 0.0685], ["C", 0.5, 0.6667, 0.0685], ["C", 0.5, 0.1667, 0.0685], ["C", 0.6667, 0.5, 0.0685], ["C", 0.8333, 0.8333, 0.0685], ["C", 0.6667, 1.0, 0.0685], ["C", 0.8333, 0.3333, 0.0685], ["C", 0.0, 0.6667, 0.0685], ["C", 0.0, 0.1667, 0.0685], ["Si", 0.1667, 0.5, 0.1098], ["Si", 0.3333, 0.8333, 0.1098], ["Si", 0.1667, 1.0, 0.1098], ["Si", 0.3333, 0.3333, 0.1098], ["Si", 0.5, 0.6667, 0.1098], ["Si", 0.5, 0.1667, 0.1098], ["Si", 0.6667, 0.5, 0.1098], ["Si", 0.8333, 0.8333, 0.1098], ["Si", 0.6667, 1.0, 0.1098], ["Si", 0.8333, 0.3333, 0.1098], ["Si", 0.0, 0.6667, 0.1098], ["Si", 0.0, 0.1667, 0.1098], ["C", 0.1667, 0.6667, 0.1235], ["C", 0.3333, 0.0, 0.1235], ["C", 0.1667, 0.1667, 0.1235], ["C", 0.3333, 0.5, 0.1235], ["C", 0.5, 0.8333, 0.1235], ["C", 0.5, 0.3333, 0.1235], ["C", 0.6667, 0.6667, 0.1235], ["C", 0.8333, 0.0, 0.1235], ["C", 0.6667, 0.1667, 0.1235], ["C", 0.8333, 0.5, 0.1235], ["C", 0.0, 0.8333, 0.1235], ["C", 0.0, 0.3333, 0.1235], ["Si", 0.1667, 0.6667, 0.1647], ["Si", 0.3333, 0.0, 0.1647], ["Si", 0.1667, 0.1667, 0.1647], ["Si", 0.3333, 0.5, 0.1647], ["Si", 0.5, 0.8333, 0.1647], ["Si", 0.5, 0.3333, 0.1647], ["Si", 0.6667, 0.6667, 0.1647], ["Si", 0.8333, 0.0, 0.1647], ["Si", 0.6667, 0.1667, 0.1647], ["Si", 0.8333, 0.5, 0.1647], ["Si", 0.0, 0.8333, 0.1647], ["Si", 0.0, 0.3333, 0.1647], ["C", 1.0, 0.5, 0.1783], ["C", 0.1667, 0.8333, 0.1783], ["C", 0.0, 0.0, 0.1783], ["C", 0.1667, 0.3333, 0.1783], ["C", 0.3333, 0.6667, 0.1783], ["C", 0.3333, 0.1667, 0.1783], ["C", 0.5, 0.5, 0.1783], ["C", 0.6667, 0.8333, 0.1783], ["C", 0.5, 1.0, 0.1783], ["C", 0.6667, 0.3333, 0.1783], ["C", 0.8333, 0.6667, 0.1783], ["C", 0.8333, 0.1667, 0.1783], ["Si", 1.0, 0.5, 0.2196], ["Si", 0.1667, 0.8333, 0.2196], ["Si", 0.0, 0.0, 0.2196], ["Si", 0.1667, 0.3333, 0.2196], ["Si", 0.3333, 0.6667, 0.2196], ["Si", 0.3333, 0.1667, 0.2196], ["Si", 0.5, 0.5, 0.2196], ["Si", 0.6667, 0.8333, 0.2196], ["Si", 0.5, 1.0, 0.2196], ["Si", 0.6667, 0.3333, 0.2196], ["Si", 0.8333, 0.6667, 0.2196], ["Si", 0.8333, 0.1667, 0.2196], ["C", 0.1667, 0.6667, 0.2333], ["C", 0.3333, 0.0, 0.2333], ["C", 0.1667, 0.1667, 0.2333], ["C", 0.3333, 0.5, 0.2333], ["C", 0.5, 0.8333, 0.2333], ["C", 0.5, 0.3333, 0.2333], ["C", 0.6667, 0.6667, 0.2333], ["C", 0.8333, 0.0, 0.2333], ["C", 0.6667, 0.1667, 0.2333], ["C", 0.8333, 0.5, 0.2333], ["C", 0.0, 0.8333, 0.2333], ["C", 0.0, 0.3333, 0.2333], ["H", 0.1667, 0.6667, 0.2566], ["H", 0.3333, 0.0, 0.2566], ["H", 0.1667, 0.1667, 0.2566], ["H", 0.3333, 0.5, 0.2566], ["H", 0.5, 0.8333, 0.2566], ["H", 0.5, 0.3333, 0.2566], ["H", 0.6667, 0.6667, 0.2566], ["H", 0.8333, 0.0, 0.2566], ["H", 0.6667, 0.1667, 0.2566], ["H", 0.8333, 0.5, 0.2566], ["H", 0.0, 0.8333, 0.2566], ["H", 0.0, 0.3333, 0.2566], ["Ta", 0.9587, 0.1459, 0.7443], ["O", 0.8046, 0.6496, 0.6335], ["O", 0.291, 0.7402, 0.7265], ["O", 0.1676, 0.8132, 0.632], ["O", 0.2705, 0.0086, 0.7867], ["Ta", 0.7304, 0.8371, 0.7992], ["Ta", 0.2169, 0.999, 0.8751], ["O", 0.1423, 0.8261, 0.9643], ["O", 0.5633, 0.8501, 0.9127], ["O", 0.9853, 0.998, 0.6341], ["O", 0.6202, 0.1362, 0.9161], ["O", 0.5743, 0.2957, 0.743], ["Ta", 0.5179, 0.2574, 0.8397], ["O", 0.124, 0.1877, 0.9047], ["O", 0.4905, 0.2878, 0.7996], ["O", 0.9106, 0.3214, 0.8035], ["Ta", 0.0033, 0.5258, 0.789], ["O", 0.1162, 0.8139, 0.8636], ["O", 0.1814, 0.5347, 0.6846], ["O", 0.9987, 0.5428, 0.8368], ["O", 0.3618, 0.2538, 0.8625], ["O", 0.4146, 0.0231, 0.7365], ["O", 0.6536, 0.3112, 0.6334], ["O", 0.3118, 0.656, 0.9651], ["O", 0.5098, 0.5616, 0.8775], ["Ta", 0.9396, 0.7458, 0.7143], ["O", 0.1998, 0.406, 0.8606], ["O", 0.0787, 0.0795, 0.7626], ["O", 0.0932, 0.3009, 0.7218], ["O", 0.0648, 0.5006, 0.7518], ["O", 0.2121, 0.0501, 0.6932], ["Ta", 0.4811, 0.1998, 0.9341], ["Ta", 0.7702, 0.1394, 0.8144], ["Ta", 0.6486, 0.1777, 0.6621], ["O", 0.8198, 0.2226, 0.7452], ["Ta", 0.9391, 0.0465, 0.8764], ["O", 0.8499, 0.6941, 0.9621], ["Ta", 0.3454, 0.4012, 0.8865], ["O", 0.6495, 0.1768, 0.8413], ["O", 0.5118, 0.0052, 0.9646], ["Nd", 0.6266, 0.6493, 0.9264], ["O", 0.5232, 0.9983, 0.6317], ["Nd", 0.5799, 0.544, 0.7617], ["O", 0.8458, 0.0552, 0.9151], ["O", 0.8253, 0.7707, 0.6869], ["Nd", 0.5218, 0.935, 0.8678], ["O", 0.8573, 0.549, 0.7167], ["O", 0.0624, 0.9172, 0.9105], ["Nd", 0.9628, 0.1309, 0.668], ["Nd", 0.8571, 0.6692, 0.8523], ["Ta", 0.0651, 0.9018, 0.7758], ["O", 0.1263, 0.8687, 0.7355], ["Ta", 0.6571, 0.0057, 0.9378], ["O", 0.3049, 0.5026, 0.917], ["Ta", 0.2893, 0.9362, 0.7045], ["O", 0.8074, 0.8563, 0.872], ["O", 0.3359, 0.684, 0.6331], ["O", 0.0142, 0.5102, 0.9656], ["O", 0.0143, 0.3535, 0.9219], ["Ta", 0.5213, 0.8389, 0.6596], ["O", 0.4671, 0.3463, 0.9152], ["Ta", 0.161, 0.6646, 0.6578], ["O", 0.8329, 0.1581, 0.9644], ["Ta", 0.4597, 0.1271, 0.7715], ["O", 0.3383, 0.1608, 0.6317], ["Ta", 0.2268, 0.5471, 0.7258], ["O", 0.6002, 0.4743, 0.6854], ["O", 0.1651, 0.312, 0.6366], ["O", 0.3434, 0.1624, 0.9644], ["O", 0.8735, 0.7668, 0.7516], ["O", 0.3831, 0.0394, 0.8506], ["O", 0.7699, 0.2962, 0.6921], ["O", 0.5942, 0.094, 0.7882], ["O", 0.646, 0.9146, 0.825], ["O", 0.3526, 0.8369, 0.6755], ["O", 0.6244, 0.7738, 0.766], ["O", 0.4755, 0.1195, 0.682], ["O", 0.0193, 0.5175, 0.6336], ["O", 0.8405, 0.6407, 0.9063], ["O", 0.669, 0.8544, 0.9643], ["O", 0.6627, 0.4266, 0.853], ["O", 0.6376, 0.3125, 0.963], ["O", 0.0514, 0.7198, 0.7909], ["Ta", 0.1625, 0.5362, 0.9369], ["O", 0.8154, 0.4629, 0.7711], ["O", 0.0923, 0.7483, 0.6874], ["Ta", 0.0216, 0.1914, 0.9381], ["O", 0.5099, 0.5162, 0.9648], ["O", 0.1574, 0.3407, 0.9655], ["O", 0.3754, 0.5177, 0.7392], ["O", 0.6644, 0.0065, 0.6777], ["O", 0.5065, 0.503, 0.6335], ["Nd", 0.3627, 0.2811, 0.6702], ["Ta", 0.0065, 0.7477, 0.9305], ["O", 0.838, 0.0549, 0.7846], ["O", 0.8167, 0.1762, 0.6344], ["O", 0.1222, 0.6642, 0.9162], ["Ta", 0.7692, 0.3559, 0.7337], ["O", 0.0105, 0.042, 0.9647], ["O", 0.8718, 0.1335, 0.8506], ["O", 0.6516, 0.8145, 0.632], ["O", 0.3484, 0.0463, 0.9086], ["O", 0.2005, 0.5521, 0.8028], ["O", 0.5332, 0.695, 0.6803], ["Ta", 0.6611, 0.6306, 0.6621], ["O", 0.8851, 0.018, 0.7156], ["Ta", 0.1794, 0.5538, 0.8424], ["O", 0.0904, 0.051, 0.855], ["O", 0.3229, 0.7215, 0.8572], ["O", 0.6748, 0.6457, 0.8099], ["O", 0.9342, 0.8824, 0.8063]]}, "structure_after_r2scan": {"lattice_angstrom": [[9.228, 5.328, 0.0], [-9.228, 5.328, 0.0], [0.0, 0.0, 45.872]], "sites_fractional": [["Si", 0.0025, 0.5015, 0.5978], ["Si", 0.1674, 0.8325, 0.5973], ["Si", 0.9983, 0.9988, 0.599], ["Si", 0.1661, 0.3272, 0.6009], ["Si", 0.3328, 0.6675, 0.597], ["Si", 0.3332, 0.165, 0.5971], ["Si", 0.4997, 0.5, 0.5969], ["Si", 0.6659, 0.8313, 0.5961], ["Si", 0.5017, 0.9995, 0.5962], ["Si", 0.6644, 0.331, 0.5966], ["Si", 0.8303, 0.6645, 0.5977], ["Si", 0.8303, 0.1682, 0.5984], ["C", 0.1669, 0.6658, 0.5832], ["C", 0.3341, 0.9985, 0.5837], ["C", 0.1653, 0.1645, 0.5843], ["C", 0.3306, 0.4979, 0.5854], ["C", 0.4994, 0.8317, 0.5832], ["C", 0.5001, 0.3341, 0.5834], ["C", 0.6661, 0.6658, 0.5831], ["C", 0.8319, 0.001, 0.5846], ["C", 0.6662, 0.1666, 0.583], ["C", 0.8339, 0.4989, 0.5847], ["C", 0.9987, 0.8318, 0.5849], ["C", 0.0011, 0.3327, 0.5857], ["Si", 0.1667, 0.6663, 0.5424], ["Si", 0.3333, 0.9996, 0.5426], ["Si", 0.166, 0.1664, 0.5432], ["Si", 0.332, 0.4989, 0.5432], ["Si", 0.4996, 0.8329, 0.5422], ["Si", 0.5, 0.3336, 0.5425], ["Si", 0.6666, 0.6664, 0.5423], ["Si", 0.8333, 0.0005, 0.543], ["Si", 0.6667, 0.1666, 0.5422], ["Si", 0.8336, 0.4998, 0.5429], ["Si", 0.9998, 0.8333, 0.5432], ["Si", 0.0006, 0.333, 0.5435], ["C", 0.1667, 0.5, 0.5289], ["C", 0.3333, 0.8333, 0.5289], ["C", 0.1667, 1.0, 0.5289], ["C", 0.3333, 0.3333, 0.5289], ["C", 0.5, 0.6667, 0.5289], ["C", 0.5, 0.1667, 0.5289], ["C", 0.6667, 0.5, 0.5289], ["C", 0.8333, 0.8333, 0.5289], ["C", 0.6667, 1.0, 0.5289], ["C", 0.8333, 0.3333, 0.5289], ["C", 0.0, 0.6667, 0.5289], ["C", 0.0, 0.1667, 0.5289], ["Si", 0.1667, 0.5, 0.4876], ["Si", 0.3333, 0.8333, 0.4876], ["Si", 0.1667, 1.0, 0.4876], ["Si", 0.3333, 0.3333, 0.4876], ["Si", 0.5, 0.6667, 0.4876], ["Si", 0.5, 0.1667, 0.4876], ["Si", 0.6667, 0.5, 0.4876], ["Si", 0.8333, 0.8333, 0.4876], ["Si", 0.6667, 1.0, 0.4876], ["Si", 0.8333, 0.3333, 0.4876], ["Si", 0.0, 0.6667, 0.4876], ["Si", 0.0, 0.1667, 0.4876], ["C", 0.1667, 0.6667, 0.4739], ["C", 0.3333, 0.0, 0.4739], ["C", 0.1667, 0.1667, 0.4739], ["C", 0.3333, 0.5, 0.4739], ["C", 0.5, 0.8333, 0.4739], ["C", 0.5, 0.3333, 0.4739], ["C", 0.6667, 0.6667, 0.4739], ["C", 0.8333, 0.0, 0.4739], ["C", 0.6667, 0.1667, 0.4739], ["C", 0.8333, 0.5, 0.4739], ["C", 0.0, 0.8333, 0.4739], ["C", 0.0, 0.3333, 0.4739], ["Si", 0.1667, 0.6667, 0.4327], ["Si", 0.3333, 0.0, 0.4327], ["Si", 0.1667, 0.1667, 0.4327], ["Si", 0.3333, 0.5, 0.4327], ["Si", 0.5, 0.8333, 0.4327], ["Si", 0.5, 0.3333, 0.4327], ["Si", 0.6667, 0.6667, 0.4327], ["Si", 0.8333, 0.0, 0.4327], ["Si", 0.6667, 0.1667, 0.4327], ["Si", 0.8333, 0.5, 0.4327], ["Si", 0.0, 0.8333, 0.4327], ["Si", 0.0, 0.3333, 0.4327], ["C", 1.0, 0.5, 0.4191], ["C", 0.1667, 0.8333, 0.4191], ["C", 0.0, 0.0, 0.4191], ["C", 0.1667, 0.3333, 0.4191], ["C", 0.3333, 0.6667, 0.4191], ["C", 0.3333, 0.1667, 0.4191], ["C", 0.5, 0.5, 0.4191], ["C", 0.6667, 0.8333, 0.4191], ["C", 0.5, 1.0, 0.4191], ["C", 0.6667, 0.3333, 0.4191], ["C", 0.8333, 0.6667, 0.4191], ["C", 0.8333, 0.1667, 0.4191], ["Si", 1.0, 0.5, 0.3778], ["Si", 0.1667, 0.8333, 0.3778], ["Si", 0.0, 0.0, 0.3778], ["Si", 0.1667, 0.3333, 0.3778], ["Si", 0.3333, 0.6667, 0.3778], ["Si", 0.3333, 0.1667, 0.3778], ["Si", 0.5, 0.5, 0.3778], ["Si", 0.6667, 0.8333, 0.3778], ["Si", 0.5, 1.0, 0.3778], ["Si", 0.6667, 0.3333, 0.3778], ["Si", 0.8333, 0.6667, 0.3778], ["Si", 0.8333, 0.1667, 0.3778], ["C", 0.1667, 0.6667, 0.3641], ["C", 0.3333, 0.0, 0.3641], ["C", 0.1667, 0.1667, 0.3641], ["C", 0.3333, 0.5, 0.3641], ["C", 0.5, 0.8333, 0.3641], ["C", 0.5, 0.3333, 0.3641], ["C", 0.6667, 0.6667, 0.3641], ["C", 0.8333, 0.0, 0.3641], ["C", 0.6667, 0.1667, 0.3641], ["C", 0.8333, 0.5, 0.3641], ["C", 0.0, 0.8333, 0.3641], ["C", 0.0, 0.3333, 0.3641], ["H", 0.1667, 0.6667, 0.3408], ["H", 0.3333, 0.0, 0.3408], ["H", 0.1667, 0.1667, 0.3408], ["H", 0.3333, 0.5, 0.3408], ["H", 0.5, 0.8333, 0.3408], ["H", 0.5, 0.3333, 0.3408], ["H", 0.6667, 0.6667, 0.3408], ["H", 0.8333, 0.0, 0.3408], ["H", 0.6667, 0.1667, 0.3408], ["H", 0.8333, 0.5, 0.3408], ["H", 0.0, 0.8333, 0.3408], ["H", 0.0, 0.3333, 0.3408], ["Si", 0.0001, 0.504, 0.9992], ["Si", 0.1631, 0.832, 0.9996], ["Si", 0.0016, 0.0044, 0.0002], ["Si", 0.1683, 0.3358, 0.0014], ["Si", 0.3304, 0.665, 0.001], ["Si", 0.3353, 0.1672, 1.0], ["Si", 0.5017, 0.5015, 0.9993], ["Si", 0.6673, 0.8347, 0.0001], ["Si", 0.4999, 0.9983, 0.0003], ["Si", 0.6616, 0.3303, 0.9982], ["Si", 0.8343, 0.6701, 0.9992], ["Si", 0.8329, 0.1654, 0.0001], ["C", 0.1653, 0.6675, 0.0142], ["C", 0.3327, 0.9985, 0.0129], ["C", 0.1693, 0.1689, 0.0136], ["C", 0.3344, 0.5005, 0.014], ["C", 0.4991, 0.8322, 0.0135], ["C", 0.4999, 0.3339, 0.0135], ["C", 0.6682, 0.669, 0.0132], ["C", 0.8337, 0.0009, 0.0139], ["C", 0.6669, 0.1668, 0.0131], ["C", 0.8308, 0.4996, 0.0118], ["C", 0.9995, 0.8363, 0.0134], ["C", 0.9988, 0.3348, 0.0129], ["Si", 0.1662, 0.6668, 0.0549], ["Si", 0.3331, 0.9993, 0.0545], ["Si", 0.1675, 0.1671, 0.0549], ["Si", 0.3337, 0.4998, 0.055], ["Si", 0.4997, 0.833, 0.0548], ["Si", 0.5001, 0.3335, 0.0546], ["Si", 0.6672, 0.6672, 0.0545], ["Si", 0.8333, 0.9998, 0.0549], ["Si", 0.6668, 0.1669, 0.0546], ["Si", 0.8324, 0.4996, 0.0541], ["Si", 0.9996, 0.8338, 0.0546], ["Si", 0.9993, 0.3337, 0.0546], ["C", 0.1667, 0.5, 0.0685], ["C", 0.3333, 0.8333, 0.0685], ["C", 0.1667, 1.0, 0.0685], ["C", 0.3333, 0.3333, 0.0685], ["C", 0.5, 0.6667, 0.0685], ["C", 0.5, 0.1667, 0.0685], ["C", 0.6667, 0.5, 0.0685], ["C", 0.8333, 0.8333, 0.0685], ["C", 0.6667, 1.0, 0.0685], ["C", 0.8333, 0.3333, 0.0685], ["C", 0.0, 0.6667, 0.0685], ["C", 0.0, 0.1667, 0.0685], ["Si", 0.1667, 0.5, 0.1098], ["Si", 0.3333, 0.8333, 0.1098], ["Si", 0.1667, 1.0, 0.1098], ["Si", 0.3333, 0.3333, 0.1098], ["Si", 0.5, 0.6667, 0.1098], ["Si", 0.5, 0.1667, 0.1098], ["Si", 0.6667, 0.5, 0.1098], ["Si", 0.8333, 0.8333, 0.1098], ["Si", 0.6667, 1.0, 0.1098], ["Si", 0.8333, 0.3333, 0.1098], ["Si", 0.0, 0.6667, 0.1098], ["Si", 0.0, 0.1667, 0.1098], ["C", 0.1667, 0.6667, 0.1235], ["C", 0.3333, 0.0, 0.1235], ["C", 0.1667, 0.1667, 0.1235], ["C", 0.3333, 0.5, 0.1235], ["C", 0.5, 0.8333, 0.1235], ["C", 0.5, 0.3333, 0.1235], ["C", 0.6667, 0.6667, 0.1235], ["C", 0.8333, 0.0, 0.1235], ["C", 0.6667, 0.1667, 0.1235], ["C", 0.8333, 0.5, 0.1235], ["C", 0.0, 0.8333, 0.1235], ["C", 0.0, 0.3333, 0.1235], ["Si", 0.1667, 0.6667, 0.1647], ["Si", 0.3333, 0.0, 0.1647], ["Si", 0.1667, 0.1667, 0.1647], ["Si", 0.3333, 0.5, 0.1647], ["Si", 0.5, 0.8333, 0.1647], ["Si", 0.5, 0.3333, 0.1647], ["Si", 0.6667, 0.6667, 0.1647], ["Si", 0.8333, 0.0, 0.1647], ["Si", 0.6667, 0.1667, 0.1647], ["Si", 0.8333, 0.5, 0.1647], ["Si", 0.0, 0.8333, 0.1647], ["Si", 0.0, 0.3333, 0.1647], ["C", 1.0, 0.5, 0.1783], ["C", 0.1667, 0.8333, 0.1783], ["C", 0.0, 0.0, 0.1783], ["C", 0.1667, 0.3333, 0.1783], ["C", 0.3333, 0.6667, 0.1783], ["C", 0.3333, 0.1667, 0.1783], ["C", 0.5, 0.5, 0.1783], ["C", 0.6667, 0.8333, 0.1783], ["C", 0.5, 1.0, 0.1783], ["C", 0.6667, 0.3333, 0.1783], ["C", 0.8333, 0.6667, 0.1783], ["C", 0.8333, 0.1667, 0.1783], ["Si", 1.0, 0.5, 0.2196], ["Si", 0.1667, 0.8333, 0.2196], ["Si", 0.0, 0.0, 0.2196], ["Si", 0.1667, 0.3333, 0.2196], ["Si", 0.3333, 0.6667, 0.2196], ["Si", 0.3333, 0.1667, 0.2196], ["Si", 0.5, 0.5, 0.2196], ["Si", 0.6667, 0.8333, 0.2196], ["Si", 0.5, 1.0, 0.2196], ["Si", 0.6667, 0.3333, 0.2196], ["Si", 0.8333, 0.6667, 0.2196], ["Si", 0.8333, 0.1667, 0.2196], ["C", 0.1667, 0.6667, 0.2333], ["C", 0.3333, 0.0, 0.2333], ["C", 0.1667, 0.1667, 0.2333], ["C", 0.3333, 0.5, 0.2333], ["C", 0.5, 0.8333, 0.2333], ["C", 0.5, 0.3333, 0.2333], ["C", 0.6667, 0.6667, 0.2333], ["C", 0.8333, 0.0, 0.2333], ["C", 0.6667, 0.1667, 0.2333], ["C", 0.8333, 0.5, 0.2333], ["C", 0.0, 0.8333, 0.2333], ["C", 0.0, 0.3333, 0.2333], ["H", 0.1667, 0.6667, 0.2566], ["H", 0.3333, 0.0, 0.2566], ["H", 0.1667, 0.1667, 0.2566], ["H", 0.3333, 0.5, 0.2566], ["H", 0.5, 0.8333, 0.2566], ["H", 0.5, 0.3333, 0.2566], ["H", 0.6667, 0.6667, 0.2566], ["H", 0.8333, 0.0, 0.2566], ["H", 0.6667, 0.1667, 0.2566], ["H", 0.8333, 0.5, 0.2566], ["H", 0.0, 0.8333, 0.2566], ["H", 0.0, 0.3333, 0.2566], ["Ta", 0.9913, 0.1427, 0.7406], ["O", 0.8045, 0.6503, 0.6332], ["O", 0.3506, 0.7184, 0.7338], ["O", 0.1734, 0.8189, 0.6325], ["O", 0.303, 0.0045, 0.7876], ["Ta", 0.7635, 0.8178, 0.7938], ["Ta", 0.2186, 0.9392, 0.8809], ["O", 0.1401, 0.8166, 0.9644], ["O", 0.5757, 0.8458, 0.9115], ["O", 0.9855, 0.9978, 0.634], ["O", 0.6244, 0.1309, 0.9153], ["O", 0.5984, 0.2946, 0.7425], ["Ta", 0.5208, 0.2351, 0.8394], ["O", 0.1214, 0.167, 0.9051], ["O", 0.5159, 0.2725, 0.7981], ["O", 0.9345, 0.3054, 0.8019], ["Ta", 0.0245, 0.5238, 0.7905], ["O", 0.1514, 0.76, 0.8636], ["O", 0.1855, 0.5496, 0.6874], ["O", 0.9912, 0.544, 0.8328], ["O", 0.3806, 0.2885, 0.8525], ["O", 0.4125, 0.0229, 0.7327], ["O", 0.6593, 0.3146, 0.6326], ["O", 0.3144, 0.6502, 0.9655], ["O", 0.546, 0.566, 0.8786], ["Ta", 0.9459, 0.7549, 0.7161], ["O", 0.2263, 0.4494, 0.8637], ["O", 0.1169, 0.0928, 0.7614], ["O", 0.1101, 0.2815, 0.7127], ["O", 0.0995, 0.4799, 0.755], ["O", 0.2107, 0.0768, 0.6892], ["Ta", 0.4807, 0.1894, 0.9345], ["Ta", 0.792, 0.1213, 0.8092], ["Ta", 0.6526, 0.1833, 0.6612], ["O", 0.856, 0.2278, 0.74], ["Ta", 0.957, 0.0312, 0.8761], ["O", 0.8433, 0.6792, 0.963], ["Ta", 0.3706, 0.4102, 0.883], ["O", 0.6549, 0.1462, 0.834], ["O", 0.5131, 0.0007, 0.964], ["Nd", 0.6393, 0.652, 0.9286], ["O", 0.5247, 0.9987, 0.6321], ["Nd", 0.5645, 0.4935, 0.7673], ["O", 0.849, 0.0475, 0.913], ["O", 0.8207, 0.7564, 0.688], ["Nd", 0.5789, 0.9403, 0.8646], ["O", 0.883, 0.5595, 0.7188], ["O", 0.0634, 0.858, 0.9104], ["Nd", 0.9642, 0.1305, 0.6675], ["Nd", 0.8375, 0.6296, 0.856], ["Ta", 0.1012, 0.9104, 0.776], ["O", 0.141, 0.8871, 0.7329], ["Ta", 0.658, 0.0005, 0.9373], ["O", 0.3296, 0.501, 0.9173], ["Ta", 0.2892, 0.9654, 0.6991], ["O", 0.8233, 0.8399, 0.874], ["O", 0.3364, 0.6871, 0.6339], ["O", 0.0109, 0.5203, 0.9632], ["O", 0.0233, 0.3449, 0.9215], ["Ta", 0.5228, 0.8415, 0.6608], ["O", 0.4573, 0.32, 0.9114], ["Ta", 0.1637, 0.6684, 0.6589], ["O", 0.8324, 0.1501, 0.9633], ["Ta", 0.4858, 0.1164, 0.7683], ["O", 0.3431, 0.1676, 0.6317], ["Ta", 0.2525, 0.533, 0.7273], ["O", 0.5974, 0.4674, 0.6832], ["O", 0.1666, 0.3137, 0.6368], ["O", 0.3443, 0.163, 0.9642], ["O", 0.8939, 0.7852, 0.7544], ["O", 0.4067, 0.045, 0.859], ["O", 0.7768, 0.3048, 0.6905], ["O", 0.6255, 0.0799, 0.7805], ["O", 0.6829, 0.8984, 0.8204], ["O", 0.3552, 0.8418, 0.6776], ["O", 0.628, 0.7263, 0.7654], ["O", 0.4758, 0.1281, 0.68], ["O", 0.0237, 0.5222, 0.6341], ["O", 0.8326, 0.6034, 0.9093], ["O", 0.6691, 0.8469, 0.964], ["O", 0.6711, 0.3897, 0.8558], ["O", 0.6379, 0.3079, 0.9626], ["O", 0.0817, 0.7187, 0.7828], ["Ta", 0.1823, 0.5195, 0.9368], ["O", 0.8374, 0.4517, 0.7712], ["O", 0.0991, 0.7684, 0.6868], ["Ta", 0.0191, 0.1772, 0.9377], ["O", 0.5112, 0.5095, 0.9645], ["O", 0.1577, 0.3379, 0.965], ["O", 0.3799, 0.4651, 0.7391], ["O", 0.6689, 0.0115, 0.6779], ["O", 0.5041, 0.5053, 0.6329], ["Nd", 0.3574, 0.304, 0.6673], ["Ta", 0.9985, 0.6919, 0.9346], ["O", 0.8567, 0.0371, 0.7786], ["O", 0.8196, 0.1774, 0.6346], ["O", 0.1345, 0.6404, 0.9153], ["Ta", 0.7962, 0.3596, 0.7328], ["O", 0.0102, 0.0327, 0.9646], ["O", 0.8914, 0.1116, 0.8484], ["O", 0.6504, 0.8151, 0.6324], ["O", 0.3439, 0.0165, 0.9143], ["O", 0.2164, 0.5698, 0.8086], ["O", 0.5308, 0.6912, 0.68], ["Ta", 0.6628, 0.6302, 0.6619], ["O", 0.9126, 0.0017, 0.7142], ["Ta", 0.1973, 0.5986, 0.8474], ["O", 0.117, 0.0157, 0.8606], ["O", 0.3823, 0.7463, 0.8526], ["O", 0.7125, 0.6378, 0.8117], ["O", 0.9739, 0.8875, 0.8065]]}, "definitions": "The barrier for holes is the channel's valence edge less the insulator's, and that for electrons is the insulator's conduction edge less the channel's. By our own rule, the glass's valence edge passes over one filled level for every 20 anions, which in oxides usually puts it 0.2 to 0.7 eV under the highest, and with nitrogen can put it further. Its conduction edge passes over up to as many empty levels that are spread over fewer than ten atoms.", "run_times": ["r²SCAN and HSE06 on the channel's crystal in our DFT code (8 atoms): 8 s on 16 vCPUs (Intel Xeon).", "melt, quench and vibrations of the glass with PET-MAD, 6 runs (99 atoms): 1,035 to 1,217 s each on 4 vCPUs (Intel Xeon).", "r²SCAN relaxation of the glass in our DFT code, 6 runs (99 atoms): 221 to 870 s each on 16 vCPUs (AMD EPYC, Intel Xeon).", "levels of the glass in our DFT code, once with HSE06 and twice with dielectric-dependent PBE0, 6 runs (99 atoms): 238 to 509 s each on 16 vCPUs (AMD EPYC, Intel Xeon).", "melt and quench of the insulator on the channel with PET-MAD, 10 runs (279 atoms): 1,312 to 2,189 s each on 16 vCPUs (AMD EPYC).", "r²SCAN relaxation of the stack in our DFT code, 10 runs (375 atoms): 216 to 638 s each on 16 vCPUs (AMD EPYC, Intel Xeon)."]}